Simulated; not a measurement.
{"formula": "Zn3As2O6", "space_group": "Pbam", "property": "dielectric response", "method": {"name": "r²SCAN perturbation theory, at 0 K", "program": "dft", "known_error": "In our tests against measurements, in r²SCAN, electronic permittivities of main-group and closed-shell compounds were typically 4% too high (65 crystals), and static ones under 20 were 4% off (85, mostly measured at room temperature)."}, "notes": ["The indices and the reflectance, at normal incidence, hold well below the gap and above the vibrations, and the polarisability is by Clausius and Mossotti's relation. A single permittivity is a mean over directions, and the single index and the reflectance follow from the mean electronic permittivity. The principal indices are listed lowest first, and the birefringence is their spread.", "Tensors have x along a and y in the plane of a and b, and a Born tensor is that of the atom at its site's listed position, with a row for each direction of the field. An element's sites are numbered in the structure's order.", "The listed frequencies are harmonic, at Γ and transverse, with each degenerate set given once. Stability away from Γ wasn't calculated.", "The remaining notes are on the crystal's structure and ground state.", "The gap in r²SCAN is typically 20 to 30% too narrow, by our tests."], "structure": {"cell": {"a": 6.139, "b": 14.375, "c": 7.818}, "sites": [["Zn", "4e", 0, 0, 0.1852], ["Zn", "8i", 0.067, 0.2217, 0.2844], ["As", "4g", 0.0885, 0.6254, 0], ["As", "4h", 0.2268, 0.4017, 0.5], ["O", "4g", 0.1657, 0.0614, 0], ["O", "4h", 0.164, 0.2812, 0.5], ["O", "8i", 0.0863, 0.8957, 0.3261], ["O", "8i", 0.1524, 0.6998, 0.1748]], "relaxed_in": "r²SCAN", "starting_structure": "a measured one from the Crystallography Open Database"}, "values": {"static_permittivity": 6.7, "electronic_permittivity": 3.23, "ionic_permittivity": 3.47, "refractive_index": 1.8, "principal_refractive_indices": [1.764, 1.797, 1.83], "birefringence": 0.066, "reflectance_below_the_gap": 0.081, "electronic_polarisability_Å3_per_formula_unit": 17.6, "static_permittivity_tensor": [[6.29, 0, 0], [0, 6.33, 0], [0, 0, 7.48]], "electronic_permittivity_tensor": [[3.11, 0, 0], [0, 3.23, 0], [0, 0, 3.35]], "born_charges_e": [{"site": "Zn1", "mean": 2.22, "tensor": [[1.69, -0.12, 0], [0.04, 2.54, 0], [0, 0, 2.45]]}, {"site": "Zn2", "mean": 2.12, "tensor": [[2.24, 0.08, 0.22], [-0.08, 1.96, 0.15], [-0.13, -0.14, 2.14]]}, {"site": "As1", "mean": 2.36, "tensor": [[1.82, -0.42, 0], [-0.44, 2.47, 0], [0, 0, 2.79]]}, {"site": "As2", "mean": 2.24, "tensor": [[2.03, 0.52, 0], [0.49, 1.99, 0], [0, 0, 2.71]]}, {"site": "O1", "mean": -1.9, "tensor": [[-2.24, -0.75, 0], [-1.42, -1.93, 0], [0, 0, -1.55]]}, {"site": "O2", "mean": -1.85, "tensor": [[-1.3, -0.99, 0], [-0.36, -2.39, 0], [0, 0, -1.84]]}, {"site": "O3", "mean": -1.81, "tensor": [[-1.62, -0.07, -0.7], [0.14, -1.66, 0.33], [-1.14, -0.11, -2.15]]}, {"site": "O4", "mean": -1.84, "tensor": [[-1.62, 0.13, 0.07], [-0.21, -1.64, -0.9], [-0.52, -1.14, -2.27]]}], "infrared_active_frequencies_cm-1": [57, 66, 67, 86, 97, 119, 120, 122, 127, 139, 143, 144, 152, 161, 182, 186, 189, 195, 200, 238, 243, 246, 250, 283, 291, 294, 296, 304, 318, 330, 333, 440, 481, 523, 528, 543, 550, 558, 567, 628, 638, 665, 670, 711, 720, 745, 751, 765, 766], "permittivity_that_each_adds": [0.05, 0.13, 0.0, 0.0, 0.0, 0.17, 0.02, 0.32, 0.01, 0.01, 0.03, 0.0, 0.01, 0.39, 0.1, 0.06, 0.01, 0.03, 0.02, 0.04, 0.21, 0.16, 0.09, 0.02, 0.03, 0.01, 0.04, 0.01, 0.02, 0.01, 0.01, 0.17, 0.08, 0.14, 0.18, 0.1, 0.14, 0.13, 0.01, 0.1, 0.13, 0.06, 0.17, 0.0, 0.0, 0.04, 0.0, 0.01, 0.01], "other_optical_frequencies_cm-1": [26, 47, 59, 62, 69, 81, 82, 85, 90, 92, 97, 101, 101, 101, 112, 114, 115, 118, 119, 120, 125, 127, 133, 138, 146, 147, 149, 168, 169, 179, 189, 194, 212, 220, 237, 237, 246, 252, 265, 266, 281, 286, 292, 293, 297, 313, 314, 324, 334, 338, 420, 420, 439, 466, 477, 491, 521, 531, 542, 542, 544, 550, 551, 560, 575, 595, 643, 645, 652, 654, 656, 669, 686, 711, 742, 757, 762, 769, 801, 801], "highest_polar_longitudinal_frequency_cm-1": 782}, "measured": ["Measured: refractive index 1.79 (reinerite, at 589 nm, middle principal value).", "Measured: refractive index 1.74 (reinerite, at 589 nm, least principal value).", "Measured: refractive index 1.82 (reinerite, at 589 nm, greatest principal value)."], "ground_state": {"method": "r²SCAN", "program": "dft", "energy_above_hull_meV_per_atom": 0, "magnetic_order": "none"}, "notes_on_the_results": {"notes": ["Of the 3.47 that the ions add to the mean permittivity, 0.39 comes from the vibration at 161 cm⁻¹ (kinetic energy 85% O and 14% Zn) and 0.32 from that at 122 cm⁻¹ (51% O, 26% As and 24% Zn). The lowest vibration that adds 0.1 or more is at 66 cm⁻¹ (72% Zn and 23% O), and adds 0.13. The polar vibrations' mean frequency, weighted by what each adds and taken over inverse squares, is 181 cm⁻¹. That leaves out those under 66 cm⁻¹, which together add only 0.05.", "The lowest optical vibration's kinetic energy is 48% Zn, 33% As and 19% O, and the highest one's 92% O.", "The structure's symmetry forbids piezoelectricity."]}, "run_times": {"this_property": ["r²SCAN DFPT Γ-point phonons, permittivity and Born charges with their ground state (44 atoms, 18 k-points, further k-points of its own for the field's response): 9 s on one H100 GPU."]}}